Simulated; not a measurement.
{"material": "amorphous In₁₀Te₅₇Se₃₃", "family": "infrared chalcogenide glasses", "design": {"base": "Te", "second": "Se", "second_percent": 33, "third": "In", "third_percent": 10, "fourth": null, "fourth_percent": 0}, "nominal_atomic_percent": {"In": 10.0, "Se": 33.0, "Te": 57.0}, "method": "One cell of this glass, which learned potentials quenched from the melt and DFT then relaxed. One cell's values scatter about the glass's. The melts were cooled under a load, which was chosen to bring six trial glasses near their measured densities. So fast a quench leaves more disorder than a real glass has, and the composition may really crystallise or unmix. VASP then calculated the cells in r²SCAN+rVV10 at one k-point, without spin. A cell counts as relaxed if no force is over 0.15 eV/Å. A learned potential proposes how the ions follow a strain or a field, and directions in which it slides are pinned. That can leave one cell's modulus a fifth too high. The moduli are Voigt's averages, an upper bound. Neighbours are counted within 0.4 Å of the sum of their covalent radii but not across four-membered rings, and their means are over the atoms. The mean bond length averages each kind of bond's median. The formation energy is from the elements' crystals and molecules, whose runs had their own cutoff and k-meshes, with no correction. The electrons' responses are plain r²SCAN's. The spectrum is of independent electrons on a finer mesh, with the empty bands raised by HSE06's shift. Tauc's line is fitted where α is 100,000 to 400,000 per cm. The index is at 1550 nm, from that spectrum alone. The index leaves out the defects' absorption, below the Tauc gap or under 0.25 eV in r²SCAN. A nearly gapless cell's index can be a fifth from the others'.", "check_against_measurements": {"summary": "Against measurements on chalcogenide films and glasses, this method's mean error, and its root-mean-square error in a change, were: density 3% low and 4% (32 cases, and 1 with no value); Young's modulus 14% low and 20% (32 cases); index 7% high and 11% (18 cases); dielectric constant κ 4% high and 24% (8 cases, and 2 with no value); Tauc gap 22% low and 29% (27 cases). Over amorphous materials of all sorts, they were 1% high and 2% for 50 bond lengths, and 1% high and 13% for 53 coordination numbers. Between like materials the Tauc gap did no better than predicting no change. There were too few cases to judge dielectric constant κ. No formation energy or thermal conductivity was compared.", "properties": {"density": {"bar": "met", "least_change_taken_as_resolved": "10%"}, "Young's modulus": {"bar": "missed, with an error in a change of 20%, against a bar of 13% and 44% for predicting no change", "least_change_taken_as_resolved": "22%"}, "refractive index": {"bar": "missed, with an error in a change of 11%, against a bar of 3.5% and 22% for predicting no change", "least_change_taken_as_resolved": "13%"}, "mean bond length": {"bar": "missed, with an error in a change of 2.7% among films, against a bar of 2% and 22% for predicting no change", "least_change_taken_as_resolved": "4%"}, "mean coordination number": {"bar": "missed, with an error in a change of 13% (15% among films), against a bar of 10% and 69% for predicting no change", "least_change_taken_as_resolved": "17%"}}, "failed": {"Tauc gap, between like materials": "an error in a change of 29%, against a bar of 9% and 24% for predicting no change"}}, "atoms_in_the_cell": {"In": 10, "Se": 33, "Te": 57}, "density_g_per_cm3": 5.452, "youngs_modulus_gpa": 18.931, "mean_coordination": 2.54, "mean_bond_length_angstrom": 2.728, "formation_energy_ev_per_atom": -0.043, "bulk_modulus_gpa": 15.933, "shear_modulus_gpa": 7.27, "failures": [], "structure_from_the_learned_potential": {"cubic_cell_side_angstrom": 14.83, "positions_angstrom": {"In": [[7.687, 13.425, 13.153], [1.993, 2.368, 10.765], [9.514, 8.924, 8.403], [8.146, 5.596, 12.829], [4.846, 14.097, 11.237], [10.55, 12.677, 9.819], [8.683, 1.974, 0.973], [6.613, 2.274, 12.712], [7.062, 11.943, 9.286], [8.885, 11.948, 6.3]], "Se": [[6.863, 6.888, 10.912], [10.052, 6.736, 7.101], [4.551, 12.53, 9.166], [14.092, 3.768, 5.12], [13.415, 8.923, 7.688], [6.667, 0.696, 0.026], [1.683, 0.49, 8.992], [11.026, 2.51, 14.824], [0.731, 2.86, 12.94], [8.649, 11.386, 11.282], [1.577, 4.137, 8.889], [1.478, 14.263, 3.56], [9.309, 13.063, 0.313], [5.8, 14.734, 4.502], [11.008, 11.013, 7.706], [0.46, 14.466, 5.765], [8.556, 13.798, 8.139], [7.341, 0.158, 11.085], [8.961, 3.241, 12.121], [4.04, 1.526, 12.211], [6.427, 12.461, 4.589], [12.852, 11.676, 11.068], [5.903, 4.62, 13.976], [2.749, 8.438, 9.946], [1.421, 9.007, 5.195], [2.326, 5.702, 4.565], [9.641, 13.06, 4.011], [7.301, 10.034, 7.459], [5.325, 12.283, 13.09], [9.888, 8.486, 10.907], [9.563, 6.543, 14.829], [6.744, 8.821, 14.113], [10.815, 14.698, 11.728]], "Te": [[12.684, 9.458, 4.333], [4.295, 10.156, 11.085], [13.291, 2.765, 11.614], [9.119, 7.66, 2.873], [12.01, 3.596, 6.688], [3.891, 11.457, 3.716], [2.295, 14.306, 0.495], [11.019, 6.157, 10.862], [1.165, 3.334, 1.697], [3.642, 2.392, 1.137], [5.165, 4.978, 10.734], [5.089, 3.083, 3.549], [14.511, 1.047, 2.558], [1.647, 6.69, 0.253], [9.413, 4.977, 8.887], [2.895, 9.215, 0.141], [12.073, 3.05, 2.269], [11.257, 1.077, 6.039], [13.633, 12.552, 5.876], [7.044, 4.438, 6.07], [5.206, 1.401, 8.313], [0.554, 8.659, 11.371], [2.911, 3.164, 5.224], [0.738, 6.043, 12.309], [7.66, 1.91, 7.281], [13.171, 14.214, 0.212], [13.564, 6.237, 4.497], [1.485, 13.303, 10.524], [3.885, 0.071, 6.153], [12.18, 13.317, 3.533], [4.345, 7.471, 7.352], [5.959, 7.589, 5.149], [1.114, 10.462, 3.019], [11.321, 12.244, 13.757], [5.763, 9.623, 1.586], [4.293, 12.345, 1.012], [4.602, 4.717, 7.974], [8.533, 10.16, 1.825], [0.142, 6.946, 7.505], [7.378, 4.468, 1.486], [0.024, 10.917, 8.631], [4.602, 8.05, 12.98], [12.041, 10.472, 1.77], [10.534, 8.861, 14.18], [14.225, 8.57, 0.926], [12.917, 7.717, 13.259], [14.061, 4.941, 9.723], [2.291, 10.686, 6.852], [10.836, 1.751, 9.923], [4.116, 6.705, 3.183], [9.087, 4.134, 4.016], [0.333, 12.288, 0.089], [12.48, 14.822, 8.418], [13.637, 14.126, 11.347], [12.924, 5.709, 1.749], [8.988, 1.325, 3.724], [10.059, 9.041, 5.073]]}}, "structure_relaxed_by_dft": {"cubic_cell_side_angstrom": 14.976, "positions_angstrom": {"In": [[7.849, 13.755, 13.311], [2.051, 2.54, 10.971], [9.498, 9.012, 8.53], [8.334, 5.69, 13.005], [4.92, 14.248, 11.519], [10.61, 12.896, 9.99], [8.978, 2.31, 0.474], [6.519, 2.321, 12.926], [7.079, 12.095, 9.448], [9.157, 11.975, 6.491]], "Se": [[6.812, 6.738, 11.03], [10.011, 6.895, 7.127], [4.548, 12.762, 9.397], [14.16, 3.651, 5.384], [13.685, 8.874, 7.58], [6.872, 0.744, 0.117], [1.608, 0.765, 9.097], [11.595, 2.253, 0.198], [0.681, 3.171, 13.056], [8.715, 11.625, 11.455], [1.565, 4.162, 8.896], [1.356, 13.947, 3.906], [9.564, 13.282, 0.26], [5.553, 0.05, 4.451], [11.165, 11.054, 7.977], [0.321, 14.434, 6.012], [8.617, 13.895, 8.269], [7.335, 0.34, 11.207], [9.061, 3.172, 12.777], [3.912, 1.453, 12.545], [6.006, 12.759, 4.93], [12.991, 11.89, 11.087], [5.955, 4.745, 14.212], [2.861, 8.67, 9.872], [1.957, 8.995, 5.373], [2.507, 6.034, 4.142], [9.268, 13.304, 4.235], [7.345, 10.247, 7.523], [5.561, 12.387, 13.26], [9.697, 8.525, 11.059], [9.818, 6.639, 14.97], [6.85, 8.616, 14.179], [10.88, 14.949, 11.867]], "Te": [[13.261, 9.596, 4.191], [4.454, 10.277, 11.125], [13.381, 2.797, 11.715], [9.364, 7.966, 3.053], [11.861, 3.591, 6.655], [4.072, 11.488, 3.683], [2.333, 14.287, 0.543], [10.771, 6.156, 10.909], [0.996, 3.097, 1.92], [3.515, 2.392, 1.201], [5.319, 4.639, 10.866], [5.103, 3.264, 3.462], [14.757, 0.636, 2.626], [1.535, 6.832, 0.109], [9.232, 5.049, 8.806], [3.007, 9.22, 14.976], [12.366, 2.814, 2.534], [10.908, 1.135, 5.975], [13.558, 12.661, 6.498], [7.138, 4.303, 6.16], [5.236, 1.295, 8.386], [0.675, 8.846, 11.324], [2.925, 3.593, 5.259], [0.672, 6.183, 12.198], [7.713, 1.668, 7.259], [13.504, 14.234, 14.642], [13.962, 6.059, 4.573], [1.359, 13.534, 10.337], [3.703, 0.555, 6.125], [11.792, 13.522, 3.774], [4.533, 7.286, 7.406], [6.34, 7.481, 5.329], [1.118, 9.863, 3.071], [11.471, 12.331, 13.779], [5.906, 9.624, 1.442], [4.427, 12.426, 0.979], [4.64, 4.514, 8.039], [8.581, 10.348, 1.839], [0.376, 6.966, 7.72], [7.366, 4.53, 1.465], [0.045, 10.987, 8.493], [4.7, 8.025, 12.921], [12.222, 11.24, 2.227], [10.775, 9.0, 14.524], [14.165, 8.314, 0.589], [12.948, 7.996, 13.037], [14.2, 4.994, 9.694], [2.353, 11.04, 6.798], [10.836, 1.872, 10.092], [4.754, 6.582, 3.188], [9.203, 4.422, 4.128], [0.466, 12.273, 14.826], [12.392, 0.079, 8.498], [13.688, 14.399, 11.266], [13.072, 5.494, 1.881], [8.973, 1.761, 3.578], [10.479, 9.279, 5.179]]}}, "run_times": ["melt and quench on a learned NEP in LAMMPS, and an anneal on PET-MAD-S 1.6, 6 runs (100 atoms): 889 to 1,109 s each on 4 vCPUs (AMD EPYC).", "r²SCAN+rVV10 relaxation in VASP, 6 runs (100 atoms): 1,415 to 3,924 s each on 16 vCPUs (AMD EPYC).", "r²SCAN response to a field in VASP, with no result, 2 runs: 131 to 142 s each on 16 vCPUs (AMD EPYC).", "r²SCAN+rVV10 elastic constants in VASP, 6 runs (100 atoms): 1,473 to 2,348 s each on 16 vCPUs (AMD EPYC, Intel Xeon).", "HSE06 levels in VASP, 4 runs (100 atoms): 208 to 333 s each on 16 vCPUs (AMD EPYC, Intel Xeon).", "r²SCAN optical spectrum in VASP, 4 runs (100 atoms): 706 to 1,193 s each on 16 vCPUs (AMD EPYC, Intel Xeon).", "r²SCAN response to a field in VASP, 2 runs (100 atoms): 2,145 to 8,816 s each on 16 vCPUs (AMD EPYC, Intel Xeon).", "r²SCAN+rVV10 force constants in VASP (100 atoms): 1,399 s on 16 vCPUs (Intel Xeon)."]}